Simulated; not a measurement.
{"title": "Diffusion of V through β-W, by vacancies", "series": ["Guests in β-W, on the host's site", "V in elemental metals, on the host's site"], "method": "Plane-wave PAW DFT in our DFT code, in a neutral periodic cell of the ideal crystal, of fixed size, at 0 K, with no zero-point energy or spin–orbit coupling. The learned potential PET-OMat-S 1.0 proposed starting structures, and gives none of the values. r²SCAN relaxed them with quicker settings: a 2×2×2 k-mesh, a smearing of 0.2 eV, coarser grids, larger cores for a host's late metals, and plane waves that fade out around 390 eV. r²SCAN's energies are single points at those structures, on a 5×5×5 mesh (interpolated from a coarser one) with that cutoff at 390 eV and a search for lower electronic and magnetic states, and are extrapolated from a smearing of 0.1 eV to none. PBEsol, RPBE and optB86b-vdW gave single points on the coarse mesh, with spin only where r²SCAN has moments and with those structures stretched to each one's own lattice, and take r²SCAN's correction for the mesh.", "search": "The potential found 16 forms and tried 61 paths between them. r²SCAN then made 23 relaxations, screened the saddles that could matter by single points, and made 8 climbing-image elastic bands, from bent starts. No saddle's vibrations were calculated. The search allows one vacancy, within 5.1 Å of the guest, and at most one host atom on a wrong site, so it leaves out clusters of vacancies. This is diffusion through the perfect lattice, while in a real film grain boundaries are often much faster.", "definitions": "The migration barrier is the highest saddle of the lowest path found on which the guest can travel without end, over the defect's lowest form. The pair has to travel as a whole, so the vacancy must also get round the guest, or leave it and come back. A binding energy is positive where the two attract. The activation energies are the highest saddle over the lone guest on its site, with and without the cost of making the vacancy, and hold at low temperature while few guests are paired. But where a vacancy costs less than the binding energy, most guests on these sites are paired in equilibrium, so the one with equilibrium vacancies counts from the pair, and equals the migration barrier. Clusters aren't allowed for. A guest that prefers another sort of site has to pay that difference too. A removed host atom joins the host. A relaxation volume is by how much the defect would swell a free crystal, and directions are on the conventional cell's three axes.", "known_errors": "Against measurements, the main method's activation energies were 7% off on average (0.23 eV, and at worst 32% too low, for Pt in Pt) for self-diffusion in 9 metals, and 6% off on average (0.22 eV, and at worst 17% too high, for Al in Zr) for 14 solutes in Ni, W, Ti and Zr. Differences between guests in one host were off by 0.28 eV, which is 74% of their mean size, and 10 of the 11 over 0.3 eV had the right sign. That misses our mark for the differences. The barrier wasn't checked apart from the other terms. In tests, a final mesh 1.6 times as dense moved 9 barriers by 0.01 eV on average (0.4% of their size, and 0.03 eV at most), and 21 vacancies' formation energies by 0.03 eV on average (1.4% of their size, and 0.13 eV at most). Cells of twice the size moved 14 barriers by 0.09 eV on average (3.0% of their size, and 0.39 eV at most), and 12 vacancies' formation energies by 0.07 eV on average (2.3% of their size, and 0.29 eV at most). VASP in our DFT code's place moved 7 barriers by 0.01 eV on average (0.3% of their size, and 0.02 eV at most), and 4 vacancies' formation energies by 0.01 eV on average (0.3% of their size, and 0.02 eV at most). The search can miss a lower path or form. Of 53 routes that a test searched again, twice as hard and with other potentials, 4 ended with a saddle or a resting form over 0.1 eV lower, and 2 with one that much higher, by up to 23% of the barrier. Binding energies are less sure in proportion. The denser mesh moved 7 of them by 0.03 eV on average (9% of their size, and 0.06 eV at most), and the larger cells moved 10 by 0.04 eV (10%, and 0.14 eV at most).", "host": {"name": "β-W", "structure": "A15 (the β phase)", "space_group": "Pm-3n (223)", "r²SCAN lattice constants, Å": [5.054, 5.054, 5.054], "r²SCAN bulk modulus, GPa": 314, "supercell": "128 sites, at least 14.29 Å from their images"}, "values": {"migration barrier, eV": {"r²SCAN": 2.86, "PBEsol": 2.63, "RPBE": 2.66, "optB86b-vdW": 2.59}, "vacancy's formation energy, eV": {"r²SCAN": 3.76, "PBEsol": 3.75, "RPBE": 3.47, "optB86b-vdW": 3.61}, "activation energy with equilibrium vacancies, eV": {"r²SCAN": 6.67, "PBEsol": 6.47, "RPBE": 6.18, "optB86b-vdW": 6.28}, "binding energy of the lowest pair, eV": {"r²SCAN": -0.05, "PBEsol": -0.09, "RPBE": -0.05, "optB86b-vdW": -0.08}, "activation energy at a fixed concentration of vacancies, eV": {"r²SCAN": 2.9, "PBEsol": 2.71, "RPBE": 2.71, "optB86b-vdW": 2.67}, "the path's highest hop that moves the guest": {"in which": "the guest moves 2.73 Å", "its top over the lowest pair, eV": {"r²SCAN": 2.49, "PBEsol": 2.3, "RPBE": 2.3, "optB86b-vdW": 2.28}}, "directions": "That barrier is for travel along [1 0 0] or any equivalent. A vacancy that goes further than 5.1 Å from the guest wasn't tried, and might open more directions at that barrier.", "migration barrier in all three dimensions (an upper bound), eV": {"r²SCAN": 3.0, "PBEsol": 2.77, "RPBE": 2.81, "optB86b-vdW": 2.74}, "agreement": "r²SCAN, PBEsol, RPBE and optB86b-vdW put the migration barrier from 2.59 to 2.86 eV, a spread of 9% of r²SCAN's value."}, "rates": {"about": "Each is log₁₀ of a rate in s⁻¹, as ν exp(−E/kT) with that functional's energy. ν is 3.1 THz, the frequency in a sine-shaped well of the limiting hop's r²SCAN height, length and mass. That leaves out the entropy and the number of equivalent hops, which can add two or more decades, and an error of 0.1 eV is 0.75 decades at 400 °C.", "one pair's passages over the highest saddle": {"100 °C": {"r²SCAN": -26.1, "PBEsol": -23.0, "RPBE": -23.4, "optB86b-vdW": -22.5}, "400 °C": {"r²SCAN": -8.9, "PBEsol": -7.2, "RPBE": -7.4, "optB86b-vdW": -6.9}, "800 °C": {"r²SCAN": -0.9, "PBEsol": 0.2, "RPBE": 0.0, "optB86b-vdW": 0.3}}, "one guest atom's, with equilibrium vacancies": {"100 °C": {"r²SCAN": -77.6, "PBEsol": -74.8, "RPBE": -71.0, "optB86b-vdW": -72.3}, "400 °C": {"r²SCAN": -37.4, "PBEsol": -35.9, "RPBE": -33.8, "optB86b-vdW": -34.5}, "800 °C": {"r²SCAN": -18.8, "PBEsol": -17.9, "RPBE": -16.5, "optB86b-vdW": -17.0}}}, "the lowest form, in r²SCAN": {"form": "The guest is on a site of W, 0.02 Å from its centre. Empty site: W (4.7 Å from the guest).", "guest's nearest atoms' distances, Å": {"W": [2.47, 2.48, 2.81, 2.81, 2.82, 2.84, 3.06, 3.06, 3.07, 3.07, 3.09, 3.09, 3.1, 3.14]}, "guest's Bader charge, e": 0.91, "guest's Bader volume, Å³": 10.3, "guest's moment, μB": 0.0, "relaxation volume, Å³": -8.9, "atoms around the guest (x y z from it, Å)": "W -2.47 0.02 0.00; W 2.48 0.00 0.00; W -1.25 0.01 -2.52; W -1.25 0.02 2.52; W 1.26 2.52 -0.01; W 1.26 -2.54 -0.06; W -1.26 -2.49 -1.25; W 1.26 1.20 -2.52; W -1.25 -2.50 1.27; W 1.26 -1.24 2.51; W 1.26 1.28 2.52; W -1.25 2.53 -1.26; W -1.26 2.54 1.26; W 1.26 -1.39 -2.52"}, "the highest saddle, in r²SCAN": {"on a hop in which": "an atom of W moves 2.69 Å", "that atom's nearest atoms' distances, Å": {"W": [2.47, 2.6, 2.69, 2.79, 3.06, 3.14], "V": [2.66]}, "guest's nearest atoms' distances, Å": {"W": [2.46, 2.48, 2.66, 2.73, 2.78, 2.8, 3.0, 3.01, 3.03, 3.03, 3.09]}, "guest's Bader charge, e": 0.78, "guest's Bader volume, Å³": 10.5, "guest's moment, μB": 0.0, "relaxation volume, Å³": -8.8, "atoms around the guest (x y z from it, Å)": "W -2.45 0.04 -0.19; W 2.48 0.01 -0.11; W 0.04 0.81 -2.53; W -1.27 0.02 2.41; W 1.22 2.49 -0.16; W 1.26 -2.50 -0.09; W 1.25 -1.24 2.43; W 1.25 1.29 2.41; W -1.26 -2.50 1.16; W -1.25 -2.40 -1.37; W -1.27 2.56 1.18; W 1.35 -1.29 -2.63; W -1.37 2.63 -1.33"}, "path": {"about": "Energies here are r²SCAN's with the quicker settings, over form A, which is the lowest with the final ones. These hops can be repeated without end, and each round advances the guest by 2.53 Å along [1 0 0] on average.", "forms": {"A": {"energy, eV": 0.0, "form": "The guest is on a site of W, 0.02 Å from its centre. Empty site: W (4.7 Å from the guest)."}, "B": {"energy, eV": 0.11, "form": "The guest is on a site of W, 0.03 Å from its centre. Empty site: W (3.1 Å from the guest)."}, "C": {"energy, eV": 0.55, "form": "The guest is on a site of W, 0.04 Å from its centre. Empty site: W (2.8 Å from the guest)."}, "D": {"energy, eV": 0.2, "form": "The guest is on a site of W, 0.06 Å from its centre. Empty site: W (2.8 Å from the guest)."}}, "hops": [{"from": "A", "to": "B", "in which": "an atom of W moves 2.22 Å", "top, eV": 2.08}, {"from": "B", "to": "C", "in which": "an atom of W moves 2.69 Å", "top, eV": 2.82}, {"from": "C", "to": "D", "in which": "the guest moves 2.73 Å", "top, eV": 2.44}, {"from": "D", "to": "D", "in which": "an atom of W moves 2.2 Å", "top, eV": 1.93}, {"from": "D", "to": "C", "in which": "the guest moves 2.73 Å", "top, eV": 2.44}, {"from": "C", "to": "B", "in which": "an atom of W moves 2.69 Å", "top, eV": 2.79}, {"from": "B", "to": "A", "in which": "an atom of W moves 2.22 Å", "top, eV": 2.08}]}, "run_times": ["r²SCAN relaxation of the perfect supercell, in our DFT code (128 atoms): 149 s on 16 vCPUs (AMD EPYC).", "r²SCAN single points at the full cutoff, on the fine mesh with a search for lower electronic states, and on the coarse mesh, in our DFT code, 2 runs (127 to 128 atoms): 1,585 to 1,845 s each on 16 vCPUs (AMD EPYC).", "single points in PBEsol, RPBE, optB86b-vdW, in our DFT code, 2 runs (127 to 128 atoms): 244 to 515 s each on 8 vCPUs (AMD EPYC, Intel Xeon).", "relaxations of a reference crystal or molecule in each functional, in our DFT code, 6 runs (1 to 8 atoms): 4 to 27 s each on 8 vCPUs (AMD EPYC, Intel Xeon).", "a search for forms and paths with the learned potential PET-OMat-S 1.0, which only proposes structures (127 atoms): 474 s on 8 vCPUs (AMD EPYC).", "a stretch of the search for the lowest path, which is many r²SCAN relaxations and elastic bands, in our DFT code (127 atoms): 315 s on one H100.", "r²SCAN single points at the full cutoff, on the fine mesh with a search for lower electronic states, and on the coarse mesh, in our DFT code, 7 runs (127 to 128 atoms): 45 to 54 s each on one H100.", "single points in PBEsol, RPBE, optB86b-vdW, in our DFT code, 2 runs (127 to 128 atoms): 13 to 43 s each on one H100.", "a search for single sites' forms with the learned potential PET-OMat-S 1.0, which only proposes structures, 2 runs (127 to 128 atoms): 70 to 519 s each on 4 vCPUs (AMD EPYC, Intel Xeon).", "r²SCAN relaxations of one site, in our DFT code, 2 runs (127 to 128 atoms): 580 to 943 s each on 8 vCPUs (AMD EPYC 9755, Intel Xeon)."]}